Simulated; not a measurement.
{"formula": "Ca6AgZn", "space_group": "I4/mmm", "property": "relaxed structure and formation energy", "method": {"name": "r²SCAN", "program": "dft", "known_error": "On alloys and other crystals with few anions or none in our tests, it missed measured formation enthalpies by 0.05 eV per atom and volumes by 1.5% on average. Its competing phases and elements may have used any of our builds. Put on one zero, their energies agreed within 0.13 meV per atom in nine of ten, but about one magnetic run in fifty ended in another state."}, "notes": ["A learned potential took the relaxation's first steps, and DFT finished it. No distortion of lower symmetry was looked for, except any that an order of spins or orbitals brings, so the crystal may be unstable against one.", "The hull is built from a list of measured and predicted phases of these elements, in the same method. Most of those were relaxed by a learned potential and then loosely by DFT, which in a few left the potential's cell as it was.", "In our tests the cohesive energies of 22 transition metals missed by 0.4 eV per atom on average, and a compound carries its elements' errors in proportion.", "The states at the Fermi level are averaged over about 0.1 eV.", "A label such as Ca1 counts that element's sites, in the structure's order.", "The formation energy is relative to fcc Ca, fcc Ag and hcp Zn.", "Our list of phases has no other structure of this formula, so none was compared."], "values": {"formation_energy_eV_per_atom": -0.128, "energy_above_hull_meV_per_atom": 25, "cohesive_energy_eV_per_atom": 2.23, "band_gap_eV": 0.0, "states_at_fermi_level_per_eV_per_atom": 0.97, "unenhanced_sommerfeld_coefficient_mJ_per_K2_per_mol_of_atoms": 2.29, "density_g_per_cm3": 2.56, "volume_Å3_per_atom": 33.58, "magnetic_order": "none", "dimensions_of_bonding": 3, "is_polar": false, "nearest_neighbours_Å": {"Ca–Ag": 3.19, "Ca–Zn": 3.19, "Ca–Ca": 3.55}, "neighbours": {"Ca1": "12 Ca (4 at 3.75, 4 at 3.99 and 4 at 4.02 Å) [cuboctahedron]", "Ca2": "2 Ag at 3.19 Å, 2 Zn at 3.19 Å and 9 Ca at 3.55 to 4.02 Å", "Ag": "8 Ca at 3.19 Å [cube]", "Zn": "8 Ca at 3.19 Å [cube]"}, "shortest_distances_of_other_pairs_Å": {"Ag–Zn": 3.75}, "lowest_mixture_of_other_formulas": [{"formula": "Ca3Ag", "space_group": "Pnma", "share_of_atoms": 0.5, "formation_energy_eV_per_atom": -0.178, "structure_is_by_analogy": true}, {"formula": "Ca2Zn", "space_group": "I4/mmm", "share_of_atoms": 0.375, "formation_energy_eV_per_atom": -0.171, "structure_is_by_analogy": true}, {"formula": "Ca", "share_of_atoms": 0.125}], "energy_above_that_mixture_meV_per_atom": 25}, "structure": {"cell": {"a": 5.302, "c": 19.111}, "sites": [["Ca", "4e", 0, 0, 0.2507], ["Ca", "8g", 0, 0.5, 0.0929], ["Ag", "2a", 0, 0, 0], ["Zn", "2b", 0, 0, 0.5]], "relaxed_in": "r²SCAN", "before_relaxation": {"source": "a calculated one from the Alexandria database", "space_group": "I4/mmm", "cell": {"a": 5.325, "c": 18.909}, "sites": [["Ca", "4e", 0, 0, 0.2508], ["Ca", "8g", 0, 0.5, 0.0947], ["Ag", "2a", 0, 0, 0], ["Zn", "2b", 0, 0, 0.5]]}}, "notes_on_the_results": {"notes": ["No moments survive from a start with parallel spins."]}, "run_times": {"relaxation_and_ground_state": ["The learned potential PET-MAD, first guess at the structure, which DFT may not use (8 atoms): 10 s on 4 vCPUs (Intel Xeon).", "r²SCAN single point, 3 runs (8 atoms): from 8 s (147 k-points, light settings) to 30 s (36 k-points, spin-polarised) on 4 vCPUs (AMD EPYC), summing to 52 s.", "r²SCAN relaxation (8 atoms, 147 k-points, 5 steps): 17 s on 4 vCPUs (AMD EPYC).", "r²SCAN relaxation (8 atoms, 392 k-points, 4 steps): 12 s on 16 vCPUs (AMD EPYC).", "r²SCAN single point with band energies (8 atoms, 243 k-points, bands at 87 k-points): 11 s on 16 vCPUs (AMD EPYC).", "Together these used 11 vCPU-minutes."]}}